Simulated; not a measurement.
{"formula": "Ag5Cu2F12", "space_group": "Cm", "property": "orbital make-up of the electronic states", "method": {"name": "r²SCAN+U (U = 3 eV on Cu), with Löwdin's projections of the states", "program": "our DFT code", "known_error": "In our tests on eleven compounds of Cr to Ni, VASP's U, which acts on other orbitals than our DFT code's, gave the d states 1 to 9 points more of the valence edge, in one made the lowest empty state another band's, and moved the d states' centre up by up to 0.4 eV and the anion's p down by up to 0.6 in the five where those were compared, while another choice of orbitals often changes a share by 10 to 60% of itself."}, "notes": ["Our DFT code projects the states on free atoms' orbitals, made orthogonal by Löwdin's method, and our own script averages over energy, so counts and shares are approximate.", "A shell's centre is the mean energy of the middle 80% of its filled states, over all its element's atoms, and its marks are the means around their 10% and 90% points. Its count includes its share of the bonds, so a formally empty shell has one too.", "What a shell has below the lowest energy that is counted, as in the 2s bands of N, O and F, is left out, so its count can be short.", "Energies are from the Fermi level, and states are counted down to −12 eV. A shell may have gaps between its marks, so its centre is a mean and needn't be a level. Weight in a distant band can pull a mark far out, and the centre too.", "The U lowers the filled states of the shell that it acts on and raises the empty ones, so these figures depend on its size.", "Densities of states are of both spins, and are converged to about 5%, except beside narrow peaks and in dips. Those at the Fermi level are averaged over about 0.1 eV, so beside a steep edge they take in its tail.", "The rest of the states lies in shells that aren't named, such as most elements' outer s, or in no orbital, as between the atoms. Most metals' empty p shells aren't projected on, so their neighbours' counts and shares take in part of that weight.", "The remaining notes are on the crystal's structure and ground state.", "r²SCAN+U can choose the wrong magnetic order, or give one to a crystal that really has none.", "With a U, an order of the d orbitals can distort a crystal far more than it really does."], "caution": "The crystal's structure or ground state is in some doubt; see the notes after the results.", "structure": {"cell": {"a": 12.241, "b": 6.148, "c": 7.079, "beta": 106.87}, "sites": [["Ag", "2a", 0, 0, 0], ["Ag", "2a", 0.0112, 0, 0.5531], ["Ag", "2a", 0.3162, 0, 0.6824], ["Ag", "2a", 0.6128, 0, 0.3611], ["Ag", "2a", 0.6254, 0, 0.8115], ["Cu", "4b", 0.3118, 0.2451, 0.1768], ["F", "2a", 0.3133, 0, 0.3835], ["F", "2a", 0.3182, 0, 0.9911], ["F", "2a", 0.8082, 0, 0.3499], ["F", "2a", 0.8138, 0, 0.9463], ["F", "4b", 0.1523, 0.252, 0.0839], ["F", "4b", 0.1768, 0.2345, 0.6049], ["F", "4b", 0.4567, 0.2317, 0.735], ["F", "4b", 0.4719, 0.264, 0.259]], "relaxed_in": "r²SCAN+U (U = 3 eV on Cu)", "starting_structure": "a calculated one from the Alexandria database"}, "values": {"filled_shells": {"Ag 4d": {"electrons_per_atom": 9.6, "centre_eV": -1.74, "lower_mark_eV": -4.5, "upper_mark_eV": -0.5}, "Cu 3d": {"electrons_per_atom": 9.1, "centre_eV": -3.65, "lower_mark_eV": -6.1, "upper_mark_eV": -1.6}, "F 2p": {"electrons_per_atom": 5.7, "centre_eV": -3.8, "lower_mark_eV": -5.6, "upper_mark_eV": -1.3}}, "states_at_the_fermi_level_per_eV_per_atom": 0.25, "mean_states_per_eV_per_atom_in_ranges_from_the_fermi_level": {"−1.5 to 0 eV": 1.24, "−0.3 to 0 eV": 0.5, "0 to 0.3 eV": 0.3, "0 to 1.5 eV": 0.11}, "shares_at_the_fermi_level_percent": {"Ag 4d": 68, "F 2p": 29, "Cu 3d": 1, "the rest": 1}, "states_at_the_fermi_level_per_eV_per_atom_of_its_element": {"Ag 4d": 0.65, "Cu 3d": 0.021, "F 2p": 0.12}}, "ground_state": {"method": "r²SCAN+U", "program": "our DFT code", "energy_above_hull_meV_per_atom": 42, "magnetic_order": "antiferromagnetic"}, "notes_on_the_results": {"notes": ["Within 1.5 eV of the Fermi level the density of states, per eV and atom and averaged over about 0.1 eV, is highest (1.78) at −1.25 eV. It stays above half of that from −1.83 to −0.33 eV, which reaches beyond those 1.5 eV. Within 1.5 eV of the Fermi level it is lowest (0.000) at +1.30 eV.", "The remaining notes are on the crystal's structure and ground state.", "The crystal's relaxation began in space group C2/m with 19 atoms in the primitive cell, and didn't keep that symmetry.", "Started from a learned potential's guess instead, DFT relaxes the crystal into another form, with space group P-1 and 13.71 Å³ per atom, which is 9 meV per atom lower, and which the energy above the hull doesn't count.", "Against the structure on which the magnetic orders were first compared, the lowest one's relaxation shifts atoms by up to 0.22 Å.", "The electrons with a U may settle in several states, and this is the lowest that a search found in this cell.", "The crystal comes out as a metal with its U, which suits insulators: a U favours moments, and an order of charges or orbitals that would open a gap can be missed."]}, "run_times": {"this_property": ["Our DFT code, r²SCAN+U single point with density of states (38 atoms, 7×7×7 k-mesh, 12×12×12 k-mesh for the density of states, spin-polarised): 11 min on 32 vCPUs (AMD EPYC)."]}}